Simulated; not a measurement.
{"formula": "EuBO3", "space_group": "P-1", "property": "Mössbauer parameters", "of": {"nucleus": "151Eu"}, "method": {"name": "r²SCAN", "program": "dft", "known_error": "In our tests its isomer shifts missed 26 measured ones by 1.3 mm/s on average, of a range of 14."}, "notes": ["The parameters are for atoms at rest. Velocities are for the γ ray of 21.54 keV. The coupling is eQVzz, for the ground level's tabulated quadrupole moment Q of +903 mb (Stone, IAEA, INDC(NDS)-0833, 2021). A site's number counts its element's sites in the structure's order.", "The isomer shift is against EuF₃, from the density at the nucleus by a straight line that is fitted to the measured shifts of 26 sites. It spreads the shifts of Eu(II) about half as widely again as they are measured. For Eu(III) it has held only in oxides and a fluoride. Beside Cl and Br, r²SCAN left that ion partly divalent, and its shift 4 mm/s too low. We haven't compared this nucleus's calculated couplings with measured ones.", "Spin–orbit coupling is left out, which can move the gradients at and beside Eu. In our tests it moved some heavy elements' by next to nothing, and Bi's in Bi₂Se₃ by over half.", "The gradients are those of the magnetic state, whose order, uneven filling of the orbitals or slight distortion can give a site a gradient or an asymmetry that the structure's symmetry forbids.", "The line was fitted to shifts from −13.6 to +0.8 mm/s, so one outside that range may be further off.", "The remaining notes are on the crystal's structure and ground state.", "A real form can lie above another if it is made at high pressure or temperature. DFT can also misrank two forms, as r²SCAN puts rutile above anatase, and hcp Co above bcc.", "r²SCAN puts Eu's filled 4f levels too high, which narrows the gap of a compound of divalent Eu or closes it, and its volume can be 5% too small. It also binds trivalent Eu too weakly, by about 0.6 eV for each Eu atom beyond its usual error, in our test against measurement.", "Beside the open 4f shell of trivalent Ce, Eu or Yb, the gap in r²SCAN usually opens at the 4f levels, and was 4 to 8 times too narrow in our tests on five oxides.", "r²SCAN can choose the wrong magnetic order, or give one to a crystal that really has none."], "caution": "The crystal's structure or ground state is in some doubt; see the notes after the results.", "structure": {"cell": {"a": 6.257, "b": 6.471, "c": 6.483, "alpha": 92.96, "beta": 106.98, "gamma": 107.3}, "sites": [["Eu", "2i", 0.0462, 0.3363, 0.2664], ["Eu", "2i", 0.4427, 0.2223, 0.8142], ["B", "2i", 0.0198, 0.7797, 0.2405], ["B", "2i", 0.4882, 0.266, 0.2769], ["O", "2i", 0.0365, 0.0338, 0.7752], ["O", "2i", 0.0892, 0.369, 0.6441], ["O", "2i", 0.1493, 0.7124, 0.1286], ["O", "2i", 0.3774, 0.3829, 0.1311], ["O", "2i", 0.3786, 0.8378, 0.7975], ["O", "2i", 0.4465, 0.2537, 0.469]], "relaxed_in": "r²SCAN", "starting_structure": "a measured one from the Crystallography Open Database"}, "values": {"sites": {"Eu1": {"isomer_shift_mm_per_s": 0.5, "quadrupole_coupling_mm_per_s": null}, "Eu2": {"isomer_shift_mm_per_s": 1.0, "quadrupole_coupling_mm_per_s": null}}, "mean_isomer_shift_mm_per_s": 0.8}, "ground_state": {"method": "r²SCAN", "program": "dft", "energy_above_hull_meV_per_atom": 35, "magnetic_order": "ferromagnetic"}, "notes_on_the_results": {"notes": ["At Eu1 the calculation gives a quadrupole coupling eQVzz of +9.81 mm/s, from Vzz = +7.80 at 62° to its shortest bond (to O) and η = 0.85, with Vzz in 10²¹ V/m².", "At Eu2 the calculation gives a quadrupole coupling eQVzz of −12.86 mm/s, from Vzz = −10.2 at 36° to its shortest bond (to O) and η = 0.10, with Vzz in 10²¹ V/m².", "No quadrupole coupling is given as a value, since the f shell isn't half full, and this calculation can't be relied on for which of its orbitals are filled.", "No hyperfine field is given, since in our tests at Eu and Gd its contact part was 3 to 8 times the whole measured field.", "The remaining notes are on the crystal's structure and ground state.", "The crystal lies 35 meV per atom above another structure of this formula, one built by analogy with a form of GdBO₃, in space group C2/c.", "Its Eu has a moment of about 6 μB, which marks it as trivalent, or nearly so. The real trivalent ion has no moment in its ground state, since its orbital moment, which is left out here, cancels its spin. r²SCAN also puts its one empty majority-spin 4f level at or just above the Fermi level, which closes any real gap or makes it far too narrow."]}, "run_times": {"this_property": ["r²SCAN single point with electric field gradients (20 atoms, 180 k-points, spin-polarised): 2.1 min on 16 vCPUs (AMD EPYC)."]}}